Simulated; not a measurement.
{"formula": "Sc6Ru5", "space_group": "Immm", "property": "Bader charges", "method": {"name": "r²SCAN, with Bader's analysis of the density", "program": "our DFT code", "known_error": "In our tests on over 100 crystals, our DFT code's and VASP's mean charges of an element differed by 0.01 e in the median, and by about 0.3 e at most, in perchlorates, where our DFT code's match a calculation with all the electrons."}, "notes": ["Sites are numbered by element in the order of the structure's list, and are given only where an element's atoms differ by 0.05 e or more.", "A Bader charge is not an oxidation state: in a salt it's usually smaller, and in an alloy it also counts how the atoms share the space.", "Our own script averages the atoms' charges, and gives any maximum of the density on a bond between two like atoms of a non-metal or metalloid to those atoms.", "Electrons between the atoms, as in an electride, count as an atom's unless the density has a maximum there."], "structure": {"cell": {"a": 4.531, "b": 6.384, "c": 13.453}, "sites": [["Sc", "4g", 0, 0.2464, 0], ["Sc", "8l", 0, 0.2516, 0.3326], ["Ru", "2b", 0, 0.5, 0.5], ["Ru", "4i", 0, 0, 0.1644], ["Ru", "4j", 0.5, 0, 0.3312]], "relaxed_in": "r²SCAN", "starting_structure": "a calculated one from the Alexandria database"}, "values": {"mean_charges_e": {"Sc": 1.44, "Ru": -1.73}, "charges_of_unlike_sites_e": {"Ru1": -1.78, "Ru2": -1.51, "Ru3": -1.92}, "mean_basin_volumes_Å3": {"Sc": 11.2, "Ru": 25.5}}, "ground_state": {"method": "r²SCAN", "program": "our DFT code", "energy_above_hull_meV_per_atom": 67, "magnetic_order": "none"}, "run_times": {"this_property": ["Our DFT code, r²SCAN single point with Bader charges (11 atoms, 480 k-points): 48 s on 4 vCPUs (AMD EPYC)."]}}